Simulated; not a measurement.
{"formula": "Zr4AlC2P", "space_group": "P-6m2", "property": "orbital make-up of the electronic states", "method": {"name": "r²SCAN, with Löwdin's projections of the states", "program": "our DFT code", "known_error": "In our tests on 61 crystals, our DFT code and VASP agreed within 0.05 eV on a centre and 1 point on a share nine times in ten, but another choice of orbitals often changes a share by 10 to 60% of itself, and typically moves a centre by 0.1 eV, or by 0.3 for an early metal's d and 0.7 for a metal's p."}, "notes": ["Our DFT code projects the states on free atoms' orbitals, made orthogonal by Löwdin's method, and our own script averages over energy, so counts and shares are approximate.", "A shell's centre is the mean energy of the middle 80% of its filled states, over all its element's atoms, and its marks are the means around their 10% and 90% points. Its count includes its share of the bonds, so a formally empty shell has one too.", "Energies are from the Fermi level, and states are counted down to −17 eV. A shell may have gaps between its marks, so its centre is a mean and needn't be a level. Weight in a distant band can pull a mark far out, and the centre too.", "Densities of states are of both spins, and are converged to about 5%, except beside narrow peaks and in dips. Those at the Fermi level are averaged over about 0.1 eV, so beside a steep edge they take in its tail.", "The rest of the states lies in shells that aren't named, such as most elements' outer s, or in no orbital, as between the atoms. Most metals' empty p shells aren't projected on, so their neighbours' counts and shares take in part of that weight."], "values": {"filled_shells": {"Zr 4d": {"electrons_per_atom": 2.9, "centre_eV": null, "lower_mark_eV": null, "upper_mark_eV": -0.5}, "Al 3p": {"electrons_per_atom": 2.2, "centre_eV": -1.74, "lower_mark_eV": -5.1, "upper_mark_eV": -0.6}, "C 2p": {"electrons_per_atom": 3.3, "centre_eV": -2.91, "lower_mark_eV": -4.2, "upper_mark_eV": -1.9}, "P 3p": {"electrons_per_atom": 3.8, "centre_eV": -2.87, "lower_mark_eV": -4.8, "upper_mark_eV": -0.8}}, "states_at_the_fermi_level_per_eV_per_atom": 0.4, "mean_states_per_eV_per_atom_in_ranges_from_the_fermi_level": {"−1.5 to 0 eV": 0.54, "−0.3 to 0 eV": 0.4, "0 to 0.3 eV": 0.39, "0 to 1.5 eV": 0.29}, "shares_at_the_fermi_level_percent": {"Zr 4d": 77, "Al 3p": 7, "P 3p": 6, "C 2p": 4, "the rest": 5}, "states_at_the_fermi_level_per_eV_per_atom_of_its_element": {"Zr 4d": 0.61, "Al 3p": 0.21, "C 2p": 0.07, "P 3p": 0.21}}, "structure": {"cell": {"a": 3.398, "c": 13.309}, "sites": [["Zr", "2g", 0, 0, 0.3654], ["Zr", "2h", "1/3", "2/3", 0.174], ["Al", "1a", 0, 0, 0], ["C", "2i", "2/3", "1/3", 0.2675], ["P", "1d", "1/3", "2/3", 0.5]], "relaxed_in": "r²SCAN", "starting_structure": "a calculated one from the Open Quantum Materials Database"}, "ground_state": {"method": "r²SCAN", "program": "our DFT code", "energy_above_hull_meV_per_atom": 75, "magnetic_order": "none"}, "notes_on_the_results": {"notes": ["Part of Zr 4d lies far down, among the s bands, which pull its lower mark down to −7.6 eV, and can pull its centre too, which comes out at −2.53 eV, so neither is given as a value.", "Within 1.5 eV of the Fermi level the density of states, per eV and atom and averaged over about 0.1 eV, is highest (1.28) at −0.95 eV. It stays above half of that from −1.08 to −0.78 eV. Within 1.5 eV of the Fermi level it is lowest (0.14) at +0.80 eV."]}, "run_times": {"this_property": ["Our DFT code, r²SCAN single point with density of states (8 atoms, 432 k-points, 2,420-point k-mesh for the density of states): 50 s on 4 vCPUs (Intel Xeon)."]}}